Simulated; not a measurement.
{"reaction": "B(SiMe3)3 → B(SiMe3)2 + SiMe3", "what": "Loss of SiMe3 from tris(trimethylsilyl)borane as a radical, in the gas", "ligands": {"SiMe3": "trimethylsilyl"}, "about": "Each species is calculated as one uncharged molecule in vacuum, in its lowest form found, whatever its form in a real solid, liquid or vapour. Molecules are chosen to fill series, and some have never been made.", "series": ["Loss of SiMe3 from M(SiMe3)3 as a radical, in the gas", "Loss of X from BX3 as a radical, in the gas", "Loss of SiMe3 from B(SiMe3)Z2 as a radical, in the gas"], "method": {"program": "The DFT code, in Gaussian basis sets, with all electrons and scalar relativity (X2C).", "structures": "Shapes, conformers and spins were searched with the learned potential OrbMol-v2. The lowest few of each spin were then relaxed in PBE0-D3(BJ), which also gave the harmonic vibrations. That used x2c-TZVPPall on C and H, and the energies' basis on other atoms.", "energies": "Single points on those structures, each with a search for lower electronic states, in x2c-TZVPPall (quadruple zeta from K on) with added diffuse functions, and with no counterpoise correction. Open shells are unrestricted, and so is a singlet where that lowers it. Each species has the spin that is lowest in ωB97M-V, which is the main method. ωB97M(2) is a double hybrid.", "CCSD(T)": "On restricted Hartree–Fock orbitals, in x2c-TZVPPall, plus MP2's change on going to x2c-QZVPPall with added diffuse functions. Hf to Hg instead have cc-pwCVTZ-PP and cc-pwCVQZ-PP, with core potentials. The valence is correlated, with any shells just under it, and the rest is frozen. It isn't extrapolated to a complete basis.", "thermal_terms": "An ideal gas at 1 bar, of rigid rotors with PBE0-D3(BJ)'s unscaled harmonic vibrations. The entropy of modes under about 100 cm⁻¹ is damped by Grimme's formula. Only one conformer counts, so entropies and free energies of floppy molecules are rough. All the methods share these terms, and the spin–orbit shift.", "charges_and_bond_orders": "Intrinsic charges and spin populations come from the DFT code's own form of intrinsic atomic orbitals, and bond orders are Wiberg–Mayer indices in similar orbitals.", "spin_orbit_coupling": "Only degenerate radicals' first-order lowering is counted, from their PBE0 orbitals, or for a free atom from the DFT code's built-in PBE atom."}, "check_against_measurements": "This reaction counts as unchecked, as the check had too few cases like it. On 36 measured main-group bond enthalpies (nearly all to H, halogens or alkyls, and none of them to Ga or In), ωB97M-V is off by a mean of 10 kJ/mol (3.1%), and passes the marks that were set beforehand.", "check_of_the_search": "Of 139 random reactions that were searched again, with 2.5 times the effort and other random starts, 0 of 263 species and 2 of 32 saddles came out over 4 kJ/mol lower. The largest fall in a barrier was 41 kJ/mol (13%). The reaction enthalpies moved by a mean of 0.1 kJ/mol (0.04%). That leaves out 1 whose repeat hadn't ended.", "products_less_reactants": {"enthalpy_at_298_K_kJ_per_mol": {"ωB97M-V": 355.7, "PBE0-D3(BJ)": 338.5, "r²SCAN-D4": 321.6, "ωB97M(2)": 351.1, "CCSD(T)": 347.6}, "agreement": "The 5 values agree on its sign. They span 34 kJ/mol, or 10% of ωB97M-V's.", "its_parts_kJ_per_mol": {"ωB97M-V electronic energy": 364.5, "spin–orbit shift": 0.0, "PBE0-D3(BJ) zero-point energy": -10.7, "heating to 298 K": 1.9}, "PBE0-D3(BJ)_entropy_at_298_K_J_per_mol_K": 215, "ωB97M-V_Gibbs_energy_at_1_bar_kJ_per_mol": {"298 K": 292, "500 K": 247, "700 K": 203}, "D3(BJ)_dispersion's_part_of_PBE0's_value_kJ_per_mol": 33.4}, "the_broken_bond_in_PBE0-D3(BJ)": {"ligand": "SiMe3", "distances_Å": {"B–Si": 2.011}, "bond_order": 0.94, "relaxed_force_constant_N_per_m": 196, "ligand's_intrinsic_charge_e": 0.17, "ligand's_Bader_charge_e": 0.58, "electronic_energy_to_part_the_unrelaxed_fragments_kJ_per_mol": 367, "their_relaxation_afterwards_kJ_per_mol": {"the rest": -18, "the ligand": -2}}, "ceilings_on_the_rate": {"method": "A rough ceiling, as no path was searched: the equilibrium constant, times the rate at which the two products would rejoin if every collision of hard spheres 5 Å across did so, and at most kT/h. A barrier to rejoining, a change of spin or the need to line up makes the real rate lower, perhaps by powers of ten. It's the forward rate alone, in the high-pressure limit, so a small molecule at a reactor's pressure can be far slower, and a surface far faster. The rates aren't checked against measurements, and an error of 10 kJ/mol changes one 8-fold at 300 °C. The methods share their entropies, whose error can be tenfold too, and isn't in the spread.", "200 °C": {"log10_of_the_rate_per_s": {"ωB97M-V": -18.2, "PBE0-D3(BJ)": -16.3, "r²SCAN-D4": -14.4, "ωB97M(2)": -17.7, "CCSD(T)": -17.3}, "spread_across_methods_in_powers_of_ten": 3.8, "in_ωB97M-V": {"set_by": "the products' parting", "ΔH_kJ_per_mol": 354, "log10_of_the_prefactor_of_exp(−ΔH/RT)_per_s": 20.9}}, "300 °C": {"log10_of_the_rate_per_s": {"ωB97M-V": -11.4, "PBE0-D3(BJ)": -9.8, "r²SCAN-D4": -8.3, "ωB97M(2)": -10.9, "CCSD(T)": -10.6}, "spread_across_methods_in_powers_of_ten": 3.1, "in_ωB97M-V": {"set_by": "the products' parting", "ΔH_kJ_per_mol": 352, "log10_of_the_prefactor_of_exp(−ΔH/RT)_per_s": 20.8}}, "400 °C": {"log10_of_the_rate_per_s": {"ωB97M-V": -6.6, "PBE0-D3(BJ)": -5.2, "r²SCAN-D4": -3.9, "ωB97M(2)": -6.2, "CCSD(T)": -5.9}, "spread_across_methods_in_powers_of_ten": 2.6, "in_ωB97M-V": {"set_by": "the products' parting", "ΔH_kJ_per_mol": 351, "log10_of_the_prefactor_of_exp(−ΔH/RT)_per_s": 20.7}}}, "species": [{"species": "B(SiMe3)3", "name": "tris(trimethylsilyl)borane", "formula": "C9H27BSi3", "spin": "singlet", "starts_relaxed": {"by the learned potential": 32, "by DFT, until clearly higher": 2}, "in_PBE0-D3(BJ)": {"bonds_to_the_centre": [{"ligand": "SiMe3", "count": 3, "distances_Å": {"B–Si": 2.011}, "bond_order": 0.94, "relaxed_force_constant_N_per_m": 196, "ligand's_intrinsic_charge_e": 0.17}], "angles_degrees": {"Si–B–Si": [119]}, "centre's_charge_e": {"intrinsic": -0.51, "Bader": -1.76}, "dipole_moment_D": 0.1, "highest_filled_level_eV": -6.77, "orbital_gap_eV": 4.37, "zero_point_energy_kJ_per_mol": 887.7, "entropy_at_298_K_J_per_mol_K": 664, "strongest_harmonic_infrared_bands_[cm⁻¹,km/mol]": [[854, 173], [880, 619], [1261, 84], [3042, 95], [3121, 106]], "atoms_Å": "B 0.000 0.000 0.000; C 2.958 -0.641 1.339; Si 1.924 -0.537 -0.231; C 2.851 0.593 -1.419; C 1.825 -2.277 -0.964; H 3.091 0.343 1.794; H 3.951 -1.035 1.108; H 2.505 -1.296 2.085; H 2.392 0.606 -2.408; H 3.885 0.252 -1.526; H 2.879 1.619 -1.047; H 1.316 -2.281 -1.929; H 1.291 -2.958 -0.298; H 2.833 -2.675 -1.110; C 0.115 0.856 3.124; Si -0.843 -0.110 1.822; C -0.784 -1.954 2.236; C -2.638 0.443 1.949; H -0.370 0.751 4.098; H 1.143 0.505 3.214; H 0.143 1.922 2.883; H -1.330 -2.544 1.497; H 0.241 -2.327 2.275; H -1.246 -2.130 3.212; H -3.022 0.244 2.953; H -2.738 1.515 1.764; H -3.280 -0.080 1.238; C -0.304 0.287 -3.283; Si -1.179 0.171 -1.620; C -2.193 -1.424 -1.621; C -2.337 1.652 -1.512; H 0.384 -0.546 -3.443; H -1.037 0.274 -4.095; H 0.268 1.214 -3.369; H -2.861 -1.439 -2.487; H -1.548 -2.304 -1.683; H -2.803 -1.517 -0.721; H -2.970 1.697 -2.402; H -1.777 2.588 -1.459; H -2.984 1.597 -0.636"}}, {"species": "B(SiMe3)2", "name": "bis(trimethylsilyl)boron", "formula": "C6H18BSi2", "spin": "doublet", "⟨S²⟩_in_ωB97M-V": 0.753, "starts_relaxed": {"by the learned potential": 32, "by DFT, until clearly higher": 2}, "in_PBE0-D3(BJ)": {"bonds_to_the_centre": [{"ligand": "SiMe3", "count": 2, "distances_Å": {"B–Si": 1.975}, "bond_order": 1.0, "relaxed_force_constant_N_per_m": 222, "ligand's_intrinsic_charge_e": 0.17}], "angles_degrees": {"Si–B–Si": [171]}, "centre's_charge_e": {"intrinsic": -0.35, "Bader": -1.29}, "centre's_intrinsic_spin_population": 0.93, "dipole_moment_D": 0.1, "highest_filled_level_eV": -4.97, "orbital_gap_eV": 2.6, "zero_point_energy_kJ_per_mol": 589.6, "entropy_at_298_K_J_per_mol_K": 542, "strongest_harmonic_infrared_bands_[cm⁻¹,km/mol]": [[830, 190], [847, 140], [855, 97], [952, 162], [1262, 106]], "atoms_Å": "B 0.000 0.000 0.000; C -0.376 -1.860 -2.360; Si 0.948 -0.790 -1.542; C 1.560 0.496 -2.770; C 2.406 -1.874 -1.054; H 0.054 -2.362 -3.231; H -1.222 -1.260 -2.700; H -0.751 -2.627 -1.681; H 2.298 1.158 -2.313; H 0.737 1.112 -3.135; H 2.035 0.011 -3.628; H 3.173 -1.294 -0.536; H 2.866 -2.321 -1.939; H 2.089 -2.679 -0.388; C -1.605 2.360 1.509; Si -1.142 0.537 1.520; C -0.370 0.140 3.189; C -2.701 -0.500 1.284; H -0.719 2.993 1.601; H -2.271 2.593 2.344; H -2.111 2.628 0.580; H -1.049 0.414 4.001; H -0.145 -0.925 3.274; H 0.561 0.692 3.335; H -3.180 -0.295 0.325; H -3.418 -0.259 2.075; H -2.485 -1.568 1.339"}}, {"species": "SiMe3", "name": "trimethylsilyl radical", "formula": "C3H9Si", "smiles": "C[Si](C)C", "spin": "doublet", "⟨S²⟩_in_ωB97M-V": 0.751}], "run_times": ["search over shapes, conformers and spins, with the learned potential OrbMol-v2, 3 runs (13 to 40 atoms): 19 to 212 s each on 4 vCPUs (AMD EPYC).", "PBE0-D3(BJ) relaxations and vibrations, in the DFT code (40 atoms): 331 s on 16 vCPUs (AMD EPYC).", "single points in four functionals, with PBE0's charges and bond orders, in the DFT code (40 atoms): 267 s on 16 vCPUs (AMD EPYC).", "PBE0-D3(BJ) relaxations and vibrations, in the DFT code (27 atoms): 418 s on 8 vCPUs (AMD EPYC).", "single points in four functionals, with PBE0's charges and bond orders, in the DFT code (27 atoms): 238 s on 8 vCPUs (AMD EPYC).", "PBE0-D3(BJ) relaxations and vibrations, in the DFT code (13 atoms): 36 s on 4 vCPUs (AMD EPYC).", "single points in four functionals, with PBE0's charges and bond orders, in the DFT code (13 atoms): 38 s on 4 vCPUs (AMD EPYC).", "CCSD(T) in a triple-zeta basis, and MP2 in a quadruple-zeta one, in the DFT code, 2 runs (27 to 40 atoms): 84 to 90 s each on one H200.", "CCSD(T) in a triple-zeta basis, and MP2 in a quadruple-zeta one, in the DFT code (13 atoms): 49 s on 16 vCPUs (AMD EPYC).", "PBE0-D3(BJ) single points of the two unrelaxed fragments, in the DFT code (27 atoms): 10 s on 16 vCPUs (AMD EPYC)."]}